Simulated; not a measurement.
{"formula": "InGaF4", "space_group": "Cmcm", "property": "relaxed structure and formation energy", "method": {"name": "r²SCAN", "program": "dft", "known_error": "On oxides and halides in our tests, it missed measured formation enthalpies by 0.07 eV per atom and volumes by 1% on average. Its competing phases and elements may have used one too. Put on one zero, their energies agreed within 0.13 meV per atom in nine of ten, but about one magnetic run in fifty ended in another state."}, "notes": ["A learned potential took the relaxation's first steps, and DFT finished it. No distortion of lower symmetry was looked for, except any that an order of spins or orbitals brings, so the crystal may be unstable against one.", "The hull is built from a list of measured and predicted phases of these elements, in the same method. Most of those were relaxed by a learned potential and then loosely by DFT, which in a few left the potential's cell as it was.", "A label such as F1 counts that element's sites, in the structure's order.", "The formation energy is relative to tetragonal In, α-Ga and F₂ molecules.", "The gap of a halide in r²SCAN is typically 25 to 35% too narrow, by our tests."], "caution": "Some of these results are doubtful; see the notes after them.", "structure": {"cell": {"a": 3.829, "b": 13.172, "c": 7.503}, "sites": [["In", "4c", 0, 0.2729, 0.25], ["Ga", "4a", 0, 0, 0], ["F", "4b", 0, 0.5, 0], ["F", "4c", 0, 0.0336, 0.25], ["F", "8f", 0, 0.1372, 0.5527]], "relaxed_in": "r²SCAN", "before_relaxation": {"source": "a calculated one, made by putting other elements into a structure from the Materials Project or the Crystallography Open Database and relaxing it with the learned potential PET-OMat", "space_group": "Cmcm", "cell": {"a": 3.924, "b": 13.189, "c": 7.689}, "sites": [["In", "4c", 0, 0.2719, 0.25], ["Ga", "4a", 0, 0, 0], ["F", "4b", 0, 0.5, 0], ["F", "4c", 0, 0.0329, 0.25], ["F", "8f", 0, 0.1396, 0.5476]]}}, "values": {"formation_energy_eV_per_atom": -2.532, "energy_above_hull_meV_per_atom": 29, "cohesive_energy_eV_per_atom": 3.99, "band_gap_eV": 2.98, "gap_is_direct": false, "least_direct_gap_eV": 3.53, "density_g_per_cm3": 4.57, "volume_Å3_per_atom": 15.77, "magnetic_order": "none", "dimensions_of_bonding": 3, "is_polar": false, "nearest_neighbours_Å": {"Ga–F": 1.85, "In–F": 2.69}, "neighbours": {"In": "7 F (4 at 2.69, 2 at 2.89 and 1 at 3.15 Å) [2 more F at 3.53 Å]", "Ga": "6 F (2 at 1.85, 2 at 1.91 and 2 at 1.93 Å) [GaF₆ octahedron]", "F1": "2 Ga at 1.91 Å (180° apart)", "F2": "2 Ga at 1.93 Å (153° apart) and 1 In at 3.15 Å", "F3": "1 Ga at 1.85 Å and 3 In (2 at 2.69 and 1 at 2.89 Å)"}, "shortest_distances_of_other_pairs_Å": {"Ga–Ga": 3.75, "In–In": 3.83}, "lowest_mixture_of_other_formulas": [{"formula": "GaF3", "space_group": "R-3c", "share_of_atoms": 0.444, "formation_energy_eV_per_atom": -2.903, "structure_is_from": "the Materials Project"}, {"formula": "InGaF6", "space_group": "R-3", "share_of_atoms": 0.444, "formation_energy_eV_per_atom": -2.859, "structure_is_from": "Alexandria"}, {"formula": "In", "share_of_atoms": 0.111}], "energy_above_that_mixture_meV_per_atom": 28}, "notes_on_the_results": {"notes": ["In a separate calculation of its elastic constants at 0 K, a strain lowered the structure's energy, so it came out mechanically unstable. These values are for it undistorted.", "The crystal lies 29 meV per atom above another structure of this formula, one from OQMD in space group C2/c. That structure has a formation energy of −2.561 eV per atom and 14.2 Å³ per atom, and is listed with 12 atoms in its primitive cell. On its own mesh of k-points, that structure's gap is 2.5 eV in r²SCAN.", "No moments survive from a start with parallel spins.", "The band gap is indirect, from a point near k = (0.43, 0.03, 0) to the zone-boundary point k = (0, 1, 0). The least direct gap lies at a point near k = (0.5, 0.08, 0.39). Here k is in the reciprocal axes of the conventional cell."]}, "run_times": {"relaxation_and_ground_state": ["The learned potential PET-MAD, first guess at the structure, which DFT may not use (12 atoms): 26 s on 4 vCPUs (AMD EPYC).", "r²SCAN single point (12 atoms, 48 k-points, spin-polarised): 7 s on 4 vCPUs (AMD EPYC).", "r²SCAN relaxation (12 atoms, 48 k-points, 7 steps): 15 s on 4 vCPUs (AMD EPYC).", "r²SCAN relaxation (12 atoms, 240 k-points, 2 steps): 6 s on 16 vCPUs (AMD EPYC).", "r²SCAN single point with band energies, 3 runs (12 atoms, 48 k-points): from 9 s (bands at 25 k-points) to 14 s (bands at 82 k-points) on 4 vCPUs (AMD EPYC), summing to 33 s.", "Together these used 7.0 vCPU-minutes."]}}